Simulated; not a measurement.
{"formula": "Ti3Pt2Ga3", "space_group": "P-62m", "property": "electric field gradients and quadrupole couplings", "method": {"name": "r²SCAN", "program": "dft", "known_error": "These runs use the DFT code's usual PAW data, as the ground state did."}, "notes": ["The gradients are for atoms at rest. Vzz is the tensor's principal value of largest size. A coupling is the size of eQVzz/h, for the isotope's tabulated quadrupole moment Q (Stone, IAEA, INDC(NDS)-0833, 2021).", "Spin–orbit coupling is left out, which can move the gradients at and beside Pt. In our tests it moved some heavy elements' by next to nothing, and Bi's in Bi₂Se₃ by over half.", "We haven't compared a gradient at Pt with measurement, so the known error doesn't cover it.", "The gradients are those of the magnetic state, whose order, uneven filling of the orbitals or slight distortion can give a site a gradient or an asymmetry that the structure's symmetry forbids. Where it makes a site's atoms differ, the largest is given. An NQR line leaves out the hyperfine field of that order, which would split it.", "The remaining notes are on the crystal's structure and ground state.", "r²SCAN can give a metal moments that are too large, or that the real one lacks, and can choose the wrong order."], "caution": "Some of these results are doubtful; see the notes after them.", "structure": {"cell": {"a": 7.159, "c": 2.885}, "sites": [["Ti", "3f", 0.3813, 0, 0], ["Pt", "2d", "1/3", "2/3", 0.5], ["Ga", "3g", 0.7642, 0, 0.5]], "relaxed_in": "r²SCAN", "starting_structure": "a calculated one from the Alexandria database"}, "values": {"sites": {"Ti": {"Vzz_1e21_V_per_m2": 4.8, "asymmetry": 0.12, "isotope": "49Ti", "quadrupole_coupling_size_MHz": 28.7, "highest_NQR_line_MHz": 6.14}, "Pt": {"Vzz_1e21_V_per_m2": 6.04, "asymmetry": 0.12, "Vzz_axis": "along c (towards a neighbouring Pt)"}, "Ga": {"Vzz_1e21_V_per_m2": -7.3, "asymmetry": 0.56, "isotope": "69Ga", "quadrupole_coupling_size_MHz": 30.2, "highest_NQR_line_MHz": 15.9}}}, "ground_state": {"method": "r²SCAN", "program": "dft", "energy_above_hull_meV_per_atom": 84, "magnetic_order": "ferrimagnetic", "kind_of_order_is_decided_in_this_method": false}, "notes_on_the_results": {"notes": ["By Löwdin's projections in the DFT code, Pt's d orbitals hold 8.88 electrons, and dxy + dx²−y² − (dxz + dyz)/2 − dz² is +0.03, with z along the axis of Vzz. These counts move charge from anions to cations, so they compare only between sites with like neighbours, and to about 0.03 electron. A positive imbalance makes Vzz more positive, but uneven p orbitals, which aren't counted, often outweigh it.", "The gradient at Pt is what is left of large parts that cancel.", "At Ti and Ga, a coarser mesh of k-points may change the gradient by up to a quarter, or by 0.04 × 10²¹ V/m² where it is small.", "The remaining notes are on the crystal's structure and ground state.", "The magnetic order is undecided, since most of the net moment is that of Ti spins, alone or in chains or layers, on which the other spins' couplings largely cancel, and no order was obtained that differs only in that these alternate.", "In its magnetic order, a distortion shifts atoms by up to 0.01 Å, which is averaged out in the structure that is given."]}, "run_times": {"this_property": ["r²SCAN single point with electric field gradients (8 atoms, 3,072 k-points, spin-polarised): 2.7 min on 16 vCPUs (Intel Xeon).", "r²SCAN single point with electric field gradients on a coarser k-mesh as a check (8 atoms, 1,440 k-points, spin-polarised): 53 s on 16 vCPUs (Intel Xeon).", "r²SCAN single point (8 atoms, 833 k-points, spin-polarised): 56 s on 16 vCPUs (AMD EPYC).", "Together these used 72 vCPU-minutes."]}}